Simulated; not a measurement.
{"subject": "Diffusion of one Nb adatom at a close-packed step of V(110)", "series": ["Adatoms at a close-packed step of V(110), in which the adatom changes", "Nb adatoms at a close-packed step of metals' bcc (110) faces, in which the substrate's metal changes"], "substrate": "The cell has V₈₀ and one adatom, in 10.25 × 11.07 Å at 90°, and is 24.1 Å high. It was cut from the bcc crystal (a = 2.959 Å in PBEsol), with close-packed rows along x, and its lowest 40 atoms are held. The slab is the vicinal (5 4 1) face, whose straight steps have no kinks and lie only four or five rows apart. In PBEsol the slab's moments of over 0.3 μB are all parallel. The clean slab was relaxed in each semilocal method, also from one random shake, which found nothing lower by over 0.02 eV. No other reconstruction was tried, whatever the real face does.", "method": {"PBEsol": "Plane-wave PAW in the DFT code, with a cutoff of 420 eV (the middle of a smooth one), 3 × 3 k-points centred on Γ, Gaussian smearing of 0.15 eV extrapolated to zero, and a dipole correction. Spin is collinear, with a free moment. Each site and saddle is converged to 0.03 eV/Å on DFT's own forces, and each saddle's DFT curvature along its path is negative or nearly zero, unless a doubt says otherwise. Forces had an SCF tolerance of 1e-6 eV an atom, which is looser than the default. Each energy had the default, and the program's search for lower electronic states. In a magnetic slab that search keeps the order of the slab's moments.", "r²SCAN+rVV10": "Converged in the same way at its own lattice constant (+0.6%), with a cutoff of 450 eV. PBEsol's points didn't give its barriers, so it had a search of its own, from those paths.", "RPBE": "Converged in the same way at its own lattice constant (+2.1%), with a cutoff of 420 eV. Its points began at PBEsol's, and it had no search of its own for other sites or paths.", "search": "The learned potential PET-OMat-S v1.0.0 and then PET-OMAD-S v1.0.0, corrected to this case's 49 PBEsol points, proposed the structures. From 21 unlike places it found 4 sites and traced 3 paths between sites, and 1 exchange with one surface atom, of which DFT followed the lowest if it came within about 0.6 eV of the hops. Every energy here is DFT's, but which sites a saddle joins, and the stability of each point in other directions, rest on that corrected potential.", "left_out": "The energies have no zero-point or thermal part, and no spin–orbit coupling. The cell is neutral, and the surface has no defects but those named."}, "known_errors": ["Against 5 measured barriers along steps, r²SCAN+rVV10's median error is 35% (0.27 eV), and against 10 measured Ehrlich–Schwoebel barriers it is 0.15 eV (120% of their mean size), with 0.68 eV the worst. PBEsol's are 39% and 136%, and RPBE's 30% and 98%. Always guessing the median measured value would err by 18% and 0.05 eV (44%), so both miss our marks. It was noticed afterwards that one measured descent probably counts from a trap at the step's brink. Counted so, r²SCAN+rVV10's median error falls to 0.10 eV (85%), which still misses. Real steps have kinks, at which descent can be easier. On flat faces, mostly of metals, r²SCAN+rVV10's barriers have a median error of 26% against 87 measurements, which misses our mark of 20%.", "Against 26 measured adsorption energies of metal atoms, nearly all on metals, r²SCAN+rVV10's median error is 26% (0.53 eV; always guessing the measured median gives 15%), and it binds too strongly in 21. That misses our mark of 10%.", "A harder search from other starts, begun on another potential, was made for 7 random cases of this sort (1 slower one had not ended, and may do worse). It changed none of 27 barriers by over 0.03 eV, and 1 more had a value in only one of the searches. Rearranged structures are only met by chance, and it met one over 0.1 eV below the usual search's lowest in none of those cases.", "In 4 random cases at steps, one more layer with a finer k-mesh and more vacuum changed barriers by a mean of 0.02 eV (4% of their mean size) and at most 0.05 eV, and adsorption energies by a mean of 0.01 eV (1% or less of their mean size) and at most 0.01 eV. It changed one case's Ehrlich–Schwoebel barriers by more, from +0.09 to -0.06 eV by a hop, and from -0.07 to -0.16 by exchange. Wider terraces weren't tried. "], "meanings": "An adsorption energy is from the clean slab and the free atom, and is negative where the atom binds. The terrace's hop runs along the step, between the first and second rows behind the edge's own. A barrier for descending counts from the lowest site at the brink, or from the terrace's if the brink has none. An Ehrlich–Schwoebel barrier is the descent's saddle less that of the terrace's hop. In an exchange the adatom takes the place of an atom of the edge, and pushes it out to the step's foot. Exchange on the terrace and along the foot isn't covered, though on some (100) faces it is the terrace's easier move.", "doubts": ["Some of these results are doubtful; see the notes after them."], "energies_eV": {"barrier for hopping on the terrace": {"PBEsol": 0.14, "RPBE": 0.147}, "barrier for hopping along the step's foot": {"PBEsol": 0.193, "r²SCAN+rVV10": 0.327, "RPBE": 0.212}, "barrier for descending by a hop": {"PBEsol": 1.374, "r²SCAN+rVV10": 1.675, "RPBE": 1.4}, "Ehrlich–Schwoebel barrier, by a hop": {"RPBE": 1.362}, "barrier for descending by exchange": {"PBEsol": 0.121, "r²SCAN+rVV10": 0.288, "RPBE": 0.138}, "Ehrlich–Schwoebel barrier, by exchange": {"RPBE": 0.1}, "energy at the step's foot, from the terrace": {"RPBE": -0.967}, "adsorption energy at the step's foot": {"PBEsol": -7.559, "r²SCAN+rVV10": -6.376, "RPBE": -6.259}}, "not_found": ["r²SCAN+rVV10 has no barrier for hopping on the terrace, as its search found no stable site or no path for that."], "agreement_between_methods": ["The barrier for hopping along the step's foot spans 0.134 eV among these 3 methods, or 55% of their mean size.", "The adsorption energy at the step's foot spans 1.300 eV among these 3 methods, or 19% of their mean size.", "Of descent by a hop and descent by exchange, descent by exchange is lower in PBEsol, r²SCAN+rVV10 and RPBE."], "rates_per_second": {"about": "At 25, 100, 250 and 400 °C, for crossing one copy of that saddle from the site that its barrier counts from, by transition-state theory with no tunnelling or recrossing. Every method takes PBEsol's prefactors, which treat the adatom alone, on a held slab, as a quantum harmonic oscillator. The prefactors haven't been checked against measurements, and an error of 0.1 eV in a barrier changes a rate 49-fold at 25 °C and 5.6-fold at 400 °C.", "hopping on the terrace": {"prefactor": "2.0e12, 2.0e12, 2.0e12, 2.0e12 (from vibrations of 1.9, 2.3 and 6.1 THz at the site, and 2.3 and 5.9 THz across the saddle)", "note": "The barrier is under 3 kT from 400 °C in PBEsol and RPBE. The motion is then no longer by separate hops, and the rate is only a scale.", "PBEsol": "8.5e9, 2.5e10, 8.8e10, 1.8e11", "RPBE": "6.5e9, 2.0e10, 7.5e10, 1.6e11", "fastest_over_slowest": "1.3, 1.2, 1.2, 1.1"}, "hopping along the step's foot": {"prefactor": "2.3e12, 2.3e12, 2.3e12, 2.3e12 (from vibrations of 2.3, 3.1 and 5.6 THz at the site, and 3.3 and 5.3 THz across the saddle)", "PBEsol": "1.3e9, 5.7e9, 3.2e10, 8.3e10", "r²SCAN+rVV10": "6.9e6, 8.9e7, 1.6e9, 8.2e9", "RPBE": "6.1e8, 3.2e9, 2.1e10, 6.0e10", "fastest_over_slowest": "1.8e2, 65, 20, 10"}, "descending by a hop": {"prefactor": "2.4e12, 2.4e12, 2.4e12, 2.4e12 (from vibrations of 2.1, 2.7 and 6.0 THz at the site, and 2.6 and 5.5 THz across the saddle)", "PBEsol": "1.5e-11, 6.8e-7, 1.4e-1, 1.3e2", "r²SCAN+rVV10": "1.2e-16, 5.8e-11, 1.8e-4, 7.0e-1", "RPBE": "5.3e-12, 3.0e-7, 7.9e-2, 8.0e1", "fastest_over_slowest": "1.2e5, 1.2e4, 7.9e2, 1.8e2"}, "descending by exchange": {"prefactor": "2.0e12, 2.0e12, 2.0e12, 2.0e12 (assumed to be that for hopping on the terrace, so these rates may be tenfold off or more)", "note": "The barrier is under 3 kT from 250 °C in PBEsol, and from 400 °C in RPBE. The motion is then no longer by separate hops, and the rate is only a scale.", "PBEsol": "1.8e10, 4.6e10, 1.3e11, 2.4e11", "r²SCAN+rVV10": "2.7e7, 2.5e8, 3.3e9, 1.4e10", "RPBE": "9.2e9, 2.7e10, 9.2e10, 1.8e11", "fastest_over_slowest": "6.7e2, 1.8e2, 41, 18"}}, "sites_and_saddles_in_PBEsol": {"terrace site": {"nearest_neighbours_A": "1 V at 2.20, 1 V at 2.53", "distance_beyond_the_edge's_row_A": -3.95, "height_over_the_edge's_row_A": 1.85, "most_displaced_atom_of_the_slab": "V, by 0.24 Å", "adatom's_Bader_charge_e": -0.13, "adatom's_Hirshfeld_moment_muB_along_the_top_layer's": 0.01, "change_in_the_work_function_eV": -0.35, "atoms_around_the_adatom_A": "Nb 0.00 0.00 0.00; V 0.74 0.54 -2.00; V -0.98 -1.84 -1.43; V -1.89 0.55 -1.83; V 1.55 -1.89 -1.37; V -0.20 2.91 -2.15; V 3.33 0.43 -1.76; V -0.17 -1.06 -3.66"}, "saddle on the terrace": {"energy_over_the_terrace_site_eV": 0.14, "nearest_neighbours_A": "1 V at 2.26, 1 V at 2.34", "distance_beyond_the_edge's_row_A": -3.65, "height_over_the_edge's_row_A": 1.88, "most_displaced_atom_of_the_slab": "V, by 0.31 Å", "adatom's_Bader_charge_e": -0.08, "adatom's_Hirshfeld_moment_muB_along_the_top_layer's": 0.02, "change_in_the_work_function_eV": -0.36, "adatom's_rough_share_of_the_motion_along_the_path": 0.86, "atoms_around_the_adatom_A": "Nb 0.00 0.00 0.00; V -0.41 0.86 -2.04; V 0.45 -1.70 -1.54; V 2.11 0.69 -1.84; V -2.08 -1.48 -1.45; V -2.96 0.80 -1.90; V 2.99 -1.61 -1.46; V 1.32 -0.76 -3.69; V -1.29 -0.76 -3.70; V 1.35 3.12 -2.23; V -1.26 -3.74 -1.12; V -1.29 3.28 -2.27"}, "site at the brink": {"energy_over_the_terrace_site_eV": 0.001, "nearest_neighbours_A": "1 V at 2.19, 1 V at 2.42", "distance_beyond_the_edge's_row_A": -1.03, "height_over_the_edge's_row_A": 1.73, "most_displaced_atom_of_the_slab": "V, by 0.29 Å", "adatom's_Bader_charge_e": -0.16, "adatom's_Hirshfeld_moment_muB_along_the_top_layer's": 0.0, "change_in_the_work_function_eV": -0.28, "atoms_around_the_adatom_A": "Nb 0.00 0.00 0.00; V -0.61 -1.50 -1.47; V 1.07 0.97 -1.94; V -1.55 1.06 -1.83; V 1.95 -1.42 -1.44; V -3.19 -1.06 -1.43; V 0.24 -0.58 -3.65; V 0.16 3.40 -2.24; V 3.60 0.92 -1.78"}, "saddle of the descent by a hop": {"energy_over_the_terrace_site_eV": 1.375, "nearest_neighbours_A": "1 V at 2.16, 1 V at 2.22", "distance_beyond_the_edge's_row_A": 0.42, "height_over_the_edge's_row_A": 1.47, "most_displaced_atom_of_the_slab": "V, by 0.43 Å", "adatom's_Bader_charge_e": 0.01, "adatom's_Hirshfeld_moment_muB_along_the_top_layer's": -0.02, "change_in_the_work_function_eV": -0.32, "adatom's_rough_share_of_the_motion_along_the_path": 0.87, "atoms_around_the_adatom_A": "Nb 0.00 0.00 0.00; V 1.45 0.22 -1.58; V -1.41 0.26 -1.69; V 0.41 2.46 -1.77; V 0.39 -1.51 -3.03; V -0.39 0.95 -3.65; V -2.23 2.64 -1.82; V -2.19 -1.57 -3.16"}, "saddle of the descent by exchange": {"energy_over_the_terrace_site_eV": 0.122, "nearest_neighbours_A": "1 V at 2.28, 1 V at 2.47, 1 V at 2.50, 1 V at 2.58", "distance_beyond_the_edge's_row_A": -0.79, "height_over_the_edge's_row_A": 1.31, "most_displaced_atom_of_the_slab": "V, by 0.91 Å, with its neighbours 1 V at 2.11, 1 Nb at 2.28 Å", "adatom's_Bader_charge_e": -0.24, "adatom's_Hirshfeld_moment_muB_along_the_top_layer's": 0.0, "change_in_the_work_function_eV": -0.25, "adatom's_rough_share_of_the_motion_along_the_path": 0.3, "atoms_around_the_adatom_A": "Nb 0.00 0.00 0.00; V -0.55 -1.92 -1.10; V -1.32 1.45 -1.50; V 1.38 1.45 -1.50; V 2.10 -1.06 -1.07; V 0.43 -0.26 -3.02; V -2.97 -0.82 -1.08; V -2.13 -0.24 -3.16; V 1.36 -2.67 -2.73; V -1.29 -2.72 -2.90"}, "site at the step's foot": {"nearest_neighbours_A": "1 V at 2.41, 1 V at 2.48, 1 V at 2.55, 1 V at 2.65", "distance_beyond_the_edge's_row_A": 2.41, "height_over_the_edge's_row_A": -0.01, "most_displaced_atom_of_the_slab": "V, by 0.14 Å", "adatom's_Bader_charge_e": -0.23, "adatom's_Hirshfeld_moment_muB_along_the_top_layer's": 0.0, "change_in_the_work_function_eV": -0.11, "atoms_around_the_adatom_A": "Nb 0.00 0.00 0.00; V -0.58 -1.64 -1.66; V 1.07 0.78 -2.09; V -0.63 2.44 -0.36; V -1.54 0.76 -2.01; V 1.87 2.28 -0.43; V 2.02 -1.61 -1.57; V -3.14 -1.58 -1.55; V -3.17 2.26 -0.48; V 0.24 -0.79 -3.86; V 0.20 3.17 -2.51; V 0.29 -4.00 -1.16"}, "saddle along the step's foot": {"energy_over_the_terrace_site_eV": -0.986, "nearest_neighbours_A": "1 V at 2.37, 1 V at 2.43, 1 V at 2.50", "distance_beyond_the_edge's_row_A": 2.37, "height_over_the_edge's_row_A": -0.01, "most_displaced_atom_of_the_slab": "V, by 0.19 Å", "adatom's_Bader_charge_e": -0.19, "adatom's_Hirshfeld_moment_muB_along_the_top_layer's": 0.0, "change_in_the_work_function_eV": -0.1, "adatom's_rough_share_of_the_motion_along_the_path": 0.78, "atoms_around_the_adatom_A": "Nb 0.00 0.00 0.00; V -0.40 0.77 -2.20; V 0.56 -1.71 -1.63; V 0.37 2.45 -0.34; V 2.11 0.72 -1.93; V -2.01 -1.64 -1.55; V -2.03 2.28 -0.39; V -2.93 0.70 -2.01; V 2.93 2.30 -0.40; V 3.12 -1.67 -1.52; V -1.24 -0.87 -3.85; V 1.38 -0.82 -3.83"}}, "clean_surface": {"work_function_eV": {"PBEsol": 4.48, "r²SCAN+rVV10": 4.45, "RPBE": 4.24}, "largest_Hirshfeld_moment_of_an_atom_muB": {"PBEsol": 0.64, "r²SCAN+rVV10": 2.31, "RPBE": 1.67}}, "free_atom": {"moment_muB": {"PBEsol": 5.0, "r²SCAN+rVV10": 5.0, "RPBE": 5.0}, "has_fractional_occupations_in": ["PBEsol"]}, "notes_on_the_results": {"doubts": ["For the clean slab, the program warned in RPBE of saddle point.", "For the site at the step's foot, the program warned in RPBE that it couldn't confirm the electronic state as the lowest."]}, "run_times": ["r²SCAN+rVV10 relaxation of a bulk metal in the DFT code (1 atoms): 10 s on 8 vCPUs (AMD EPYC).", "r²SCAN+rVV10 relaxation of a clean slab (80 atoms): 12,886 s on 16 vCPUs (AMD EPYC).", "PBEsol relaxation of a bulk metal in the DFT code (1 atoms): 11 s on 8 vCPUs (AMD EPYC).", "PBEsol relaxation of a clean slab, 2 runs (80 atoms): 578 to 2,533 s each on 16 vCPUs (Intel Xeon).", "search for sites and paths on the learned potential PET-OMat-S v1.0.0 (81 atoms): 457 s on 8 vCPUs (AMD EPYC).", "PBEsol single points that steer the search in the DFT code, 8 runs (81 atoms): 20 to 47 s each on one H100.", "search for sites and paths on the learned potential PET-OMAD-S v1.0.0, corrected to the DFT points so far, 8 runs (81 atoms): 200 to 930 s each on 8 vCPUs (AMD EPYC, Intel Xeon).", "PBEsol points that settle a minimum, and its search for lower states, in the DFT code, 3 runs (81 atoms): 55 to 74 s each on one H100.", "PBEsol points that settle a saddle, and its search for lower states, in the DFT code, 5 runs (81 atoms): 56 to 91 s each on one H100.", "PBEsol single point of a clean slab, with the search for lower states, in the DFT code (80 atoms): 1,131 s on 16 vCPUs (Intel Xeon 6975P-C).", "PBEsol states of a free atom in the DFT code (1 atoms): 28 s on 8 vCPUs (AMD EPYC).", "PBEsol single points for the adatom's vibrations in the DFT code, 6 runs (81 atoms): 33 to 39 s each on one H100.", "r²SCAN+rVV10 single point of a clean slab, with the search for lower states, in the DFT code (80 atoms): 1,281 s on 16 vCPUs (AMD EPYC 9755).", "r²SCAN+rVV10 states of a free atom in the DFT code (1 atoms): 89 s on 8 vCPUs (AMD EPYC).", "r²SCAN+rVV10 points that settle a minimum, and its search for lower states, in the DFT code, 5 runs (81 atoms): 76 to 138 s each on one H100.", "r²SCAN+rVV10 points that settle a saddle, and its search for lower states, in the DFT code, 9 runs (81 atoms): 62 to 165 s each on one H100.", "r²SCAN+rVV10 single points that steer the search in the DFT code, 6 runs (81 atoms): 37 to 61 s each on one H100.", "RPBE relaxation of a bulk metal in the DFT code (1 atoms): 10 s on 8 vCPUs (AMD EPYC).", "RPBE relaxation of a clean slab, 2 runs (80 atoms): 607 to 1,824 s each on 16 vCPUs (AMD EPYC 9755, Intel Xeon 6975P-C).", "RPBE single point of a clean slab, with the search for lower states, in the DFT code (80 atoms): 1,165 s on 16 vCPUs (Intel Xeon 6975P-C).", "RPBE states of a free atom in the DFT code (1 atoms): 17 s on 8 vCPUs (AMD EPYC).", "RPBE points that settle a minimum, and its search for lower states, in the DFT code, 3 runs (81 atoms): 106 to 241 s each on one H100.", "RPBE points that settle a saddle, and its search for lower states, in the DFT code, 5 runs (81 atoms): 110 to 274 s each on one H100."]}